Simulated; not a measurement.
{"formula": "RbCl", "space_group": "Fm-3m", "property": "the band gap as a Kohn–Sham gap plus an explicit derivative discontinuity", "method": {"name": "the GLLB-SC potential, starting from the crystal as relaxed in r²SCAN+rVV10", "program": "GPAW 26.7.0", "run_in": "GLLB-SC", "in_general": "Kuisma and colleagues' potential (2010) models exact exchange, and jumps when an electron is added. It runs self-consistently on the ground state's structure, in any antiferromagnetic order, without spin–orbit coupling. Against measured gaps (Tran and Blaha's list, 2017), at measured cells, ours err by 0.35 eV without bias for 29 common s–p semiconductors. They average 0.8 eV too high for 19 wide-gap insulators, and 0.9 too low for four copper(I) compounds. GPAW gives the levels and the discontinuity, and our own scripts find the band edges. Any check in JDFTx uses pseudopotentials from an atomic solver of our own, since it can't read GPAW's files."}, "values": {"band_gap_in_GLLB-SC_in_eV": 9.76, "excess_of_the_least_direct_gap_over_the_band_gap_in_GLLB-SC_in_eV": 0}, "structure": {"cell": {"a": 6.547}, "sites": [["Rb", "4a", 0, 0, 0], ["Cl", "4b", 0.5, 0.5, 0.5]], "relaxed_in": "r²SCAN+rVV10", "starting_structure": "a measured one from the Crystallography Open Database"}, "notes_on_the_results": {"notes": ["Band gap in GLLB-SC, by GPAW, on the structure that r²SCAN+rVV10 gave: 9.76 eV, direct, at Γ.", "The Kohn–Sham levels lie 6.64 eV apart, and the derivative discontinuity raises the empty ones by 3.11 eV.", "Band gap in r²SCAN+rVV10 itself, by our DFT code in the ground state: 5.53 eV, direct, at Γ."]}, "run_times": {"this_calculation": ["GPAW, GLLB-SC ground state and band-edge search (2 atoms, 5×5×5 k-mesh): 17 s on 16 vCPUs (AMD EPYC)."]}}